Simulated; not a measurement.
{"series": "Defects on As's site in InAs, at a charge of +1, as scatterers of heat", "what_changes": "the guest", "about": "These values are gathered from the members' own records, and the series may have further members that aren't given here. A pair of members is compared in the methods that have both. The methods disagree on it if two put it in opposite orders, each by more than any stated margin, and it's otherwise too close to tell if one is within that margin. Signs are counted likewise. A percentage is null where the mean size is within the margin. Agreement between methods doesn't show that they're right.", "quantities": [{"quantity": "the thermal resistivity that 1e20 defects per cm³ add at 300 K, in m K/kW", "methods_and_checks": ["Each value is from VASP's force constants in that method, our T-matrix for one defect, and phono3py's Boltzmann equation, with our own sum over the three lowest branches. HSE06 and PBEsol take part of their force constants from r²SCAN, so the three aren't independent. Scattering by free carriers is left out, and for dopants that give them the measured added resistivity is typically four times r²SCAN's. For other impurities r²SCAN's is typically off by a factor of 1.6, either way. Both missed our pass mark of 1.5. Defects nearly always lower the conductivity, so the tally of signs says little here."], "members": [{"member": "a vacancy", "r²SCAN": 71.0, "HSE06": 63.3, "PBEsol": 82.9}, {"member": "O", "note": "It's rough in r²SCAN, for a reason that its own record gives.", "r²SCAN": 73.6, "HSE06": 56.6}, {"member": "S", "r²SCAN": 6.97, "HSE06": 6.07, "PBEsol": 8.21}, {"member": "Se", "r²SCAN": 5.85, "HSE06": 5.25, "PBEsol": 6.46}, {"member": "Sn", "note": "It's rough in every method, for a reason that its own record gives.", "r²SCAN": 37.0, "HSE06": 37.1, "PBEsol": 37.5}, {"member": "Te", "r²SCAN": 14.1, "HSE06": 12.7, "PBEsol": 15.6}], "agreement": {"all methods": {"on_each_member's_sign": {"agree": 6, "disagree": 0}, "on_each_pair's_order": {"agree": 14, "disagree": 1}}, "HSE06 against r²SCAN": {"on_each_member's_sign": {"agree": 6, "disagree": 0}, "on_each_pair's_order": {"agree": 14, "disagree": 1}, "mean_difference": -4.58, "mean_absolute_difference_as_percent_of_the_mean_size": 13.3, "mean_absolute_difference_in_changes_between_members_as_percent_of_their_mean_size": 19.4}, "PBEsol against r²SCAN": {"on_each_member's_sign": {"agree": 5, "disagree": 0}, "on_each_pair's_order": {"agree": 10, "disagree": 0}, "mean_difference": 3.15, "mean_absolute_difference_as_percent_of_the_mean_size": 11.7, "mean_absolute_difference_in_changes_between_members_as_percent_of_their_mean_size": 14.8}}}, {"quantity": "the fall in the conductivity, as a mean over directions, at 300 K with 1e20 defects per cm³, in per cent", "methods_and_checks": ["Each value is from VASP's force constants in that method, our T-matrix for one defect, and phono3py's Boltzmann equation, with our own sum over the three lowest branches. HSE06 and PBEsol take part of their force constants from r²SCAN, so the three aren't independent. Scattering by free carriers is left out, and for dopants that give them the measured added resistivity is typically four times r²SCAN's. For other impurities r²SCAN's is typically off by a factor of 1.6, either way. Both missed our pass mark of 1.5. Defects nearly always lower the conductivity, so the tally of signs says little here."], "members": [{"member": "a vacancy", "r²SCAN": 64.2, "HSE06": 64.3, "PBEsol": 64.1}, {"member": "O", "note": "It's rough in r²SCAN, for a reason that its own record gives.", "r²SCAN": 65.1, "HSE06": 61.7}, {"member": "S", "r²SCAN": 15.0, "HSE06": 14.7, "PBEsol": 15.0}, {"member": "Se", "r²SCAN": 12.9, "HSE06": 13.0, "PBEsol": 12.2}, {"member": "Sn", "note": "It's rough in every method, for a reason that its own record gives.", "r²SCAN": 48.4, "HSE06": 51.3, "PBEsol": 44.7}, {"member": "Te", "r²SCAN": 26.3, "HSE06": 26.5, "PBEsol": 25.1}], "agreement": {"margin": 1.0, "all methods": {"on_each_member's_sign": {"agree": 6, "disagree": 0}, "on_each_pair's_order": {"agree": 14, "disagree": 0, "too_close_to_tell": 1}}, "HSE06 against r²SCAN": {"on_each_member's_sign": {"agree": 6, "disagree": 0}, "on_each_pair's_order": {"agree": 14, "disagree": 0, "too_close_to_tell": 1}, "mean_difference": -0.0667, "mean_absolute_difference_as_percent_of_the_mean_size": 3.0, "mean_absolute_difference_in_changes_between_members_as_percent_of_their_mean_size": 7.7}, "PBEsol against r²SCAN": {"on_each_member's_sign": {"agree": 5, "disagree": 0}, "on_each_pair's_order": {"agree": 10, "disagree": 0}, "mean_difference": -1.14, "mean_absolute_difference_as_percent_of_the_mean_size": 3.4, "mean_absolute_difference_in_changes_between_members_as_percent_of_their_mean_size": 6.2}}}, {"quantity": "the guest's mean stiffness against being moved alone, as a change in per cent from that of the atom that it replaces", "methods_and_checks": ["Each value is from VASP's force constants in that method, our T-matrix for one defect, and phono3py's Boltzmann equation, with our own sum over the three lowest branches. HSE06 and PBEsol take part of their force constants from r²SCAN, so the three aren't independent. Scattering by free carriers is left out, and for dopants that give them the measured added resistivity is typically four times r²SCAN's. For other impurities r²SCAN's is typically off by a factor of 1.6, either way. Both missed our pass mark of 1.5."], "members": [{"member": "O", "note": "It's rough in r²SCAN, for a reason that its own record gives.", "r²SCAN": -26.0, "HSE06": -25.0}, {"member": "S", "r²SCAN": -40.0, "HSE06": -41.0, "PBEsol": -38.0}, {"member": "Se", "r²SCAN": -36.0, "HSE06": -36.0, "PBEsol": -35.0}, {"member": "Sn", "note": "It's rough in every method, for a reason that its own record gives.", "r²SCAN": -24.0, "HSE06": -32.0, "PBEsol": -17.0}, {"member": "Te", "r²SCAN": -30.0, "HSE06": -30.0, "PBEsol": -30.0}], "agreement": {"margin": 2.0, "all methods": {"on_each_member's_sign": {"agree": 5, "disagree": 0}, "on_each_pair's_order": {"agree": 8, "disagree": 0, "too_close_to_tell": 2}}, "HSE06 against r²SCAN": {"on_each_member's_sign": {"agree": 5, "disagree": 0}, "on_each_pair's_order": {"agree": 8, "disagree": 0, "too_close_to_tell": 2}, "mean_difference": -1.6, "mean_absolute_difference_as_percent_of_the_mean_size": 6.4, "mean_absolute_difference_in_changes_between_members_as_percent_of_their_mean_size": 45.2}, "PBEsol against r²SCAN": {"on_each_member's_sign": {"agree": 4, "disagree": 0}, "on_each_pair's_order": {"agree": 6, "disagree": 0}, "mean_difference": 2.5, "mean_absolute_difference_as_percent_of_the_mean_size": 7.7, "mean_absolute_difference_in_changes_between_members_as_percent_of_their_mean_size": 40.7}}}]}